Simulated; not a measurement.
{"formula": "La2Ag2Zn", "space_group": "C2/m", "property": "plasma frequency and Fermi velocity", "method": {"name": "r²SCAN", "program": "The DFT code and BoltzTraP2 26.3.1", "known_error": "In our tests on 28 metals, its plasma frequencies missed the measured ones by 13% in the median and were mostly too high, most of all in the magnets Fe and FeSn, at 1.7 and 2.6 times the measured."}, "notes": ["BoltzTraP2 interpolated the bands from 1713 irreducible k-points. The sums over the Fermi surface are at 300 K, without spin–orbit coupling. The plasma frequency is Drude's, unscreened. All electrons are taken to have one mean free path λ, which isn't calculated. Correlations that make electrons heavier are left out.", "These are the figures of the magnetic order that is given, and can change much with that order."], "caution": "The crystal's structure or ground state is in some doubt; see the notes after the results.", "structure": {"cell": {"a": 10.924, "b": 4.6, "c": 11.35, "beta": 115.93}, "sites": [["La", "4i", 0.0236, 0, 0.3459], ["La", "4i", 0.1963, 0, 0.114], ["Ag", "4i", 0.3529, 0, 0.4353], ["Ag", "4i", 0.4888, 0, 0.1196], ["Zn", "4i", 0.2731, 0, 0.6547]], "relaxed_in": "r²SCAN", "starting_structure": "a calculated one from the Alexandria database"}, "values": {"plasma_frequency_eV": 2.57, "rms_fermi_velocity_1e5_m_per_s": 2.61, "resistivity_times_mean_free_path_1e-16_ohm_m2": 21.7, "lowest_plasma_frequency_eV": 2.23, "highest_plasma_frequency_eV": 2.78, "resistivity_times_mean_free_path_along_best_axis_1e-16_ohm_m2": 19.5, "resistivity_times_mean_free_path_along_worst_axis_1e-16_ohm_m2": 27.4, "spin_polarisation_of_current_percent": -4}, "ground_state": {"method": "r²SCAN", "program": "dft", "energy_above_hull_meV_per_atom": 25, "magnetic_order": "ferromagnetic", "kind_of_order_is_decided_in_this_method": false}, "notes_on_the_results": {"notes": ["The plasma frequency is 2.78 eV along b, 2.67 at 2° from the normal to the bc plane and 2.23 at 2° from c, with a root mean square of 2.57.", "The resistivity times λ is 19.5 × 10⁻¹⁶ Ω m² normal to the bc plane, 19.7 along b and 27.4 along c, with a harmonic mean of 21.7.", "The mean plasma frequency is 1.78 eV for the majority spin and 1.86 eV for the minority spin, which add in squares. In these sums the two spins have 0.43 and 0.52 states per eV and atom, with root-mean-square velocities of 2.67 and 2.55 × 10⁵ m/s. With one relaxation time, the current's spin polarisation is 4%, in favour of the minority spin.", "The remaining notes are on the crystal's structure and ground state.", "The magnetic order is undecided, since a rougher run with opposed spins, which are slight within the atomic spheres, ended near or below parallel spins and wasn't followed up. DFT often gives a metal weak moments that the real one lacks, so this one's may not be real."]}, "run_times": {"this_property": ["r²SCAN single point with band energies, 9 runs (10 atoms, 450 k-points, spin-polarised): from 67 s (bands at 86 k-points) to 2.2 min (bands at 320 k-points) on 16 vCPUs (AMD EPYC), summing to 16 min.", "BoltzTraP2, band interpolation and Boltzmann transport, 4 runs (10 atoms, 15 bands): from 4 s (86 irreducible k-points) to 11 s (1,713 irreducible k-points) on 4 vCPUs (AMD EPYC), summing to 25 s.", "Together these used 4.3 vCPU-hours."]}}